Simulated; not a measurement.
{"formula": "Nb2CoIrGe2", "space_group": "Pm", "property": "orbital make-up of the electronic states", "method": {"name": "r²SCAN, with Löwdin's projections of the states", "program": "our DFT code", "known_error": "In our tests on 61 crystals, our DFT code and VASP agreed within 0.05 eV on a centre and 1 point on a share nine times in ten, but another choice of orbitals often changes a share by 10 to 60% of itself, and typically moves a centre by 0.1 eV, or by 0.3 for an early metal's d and 0.7 for a metal's p."}, "notes": ["Our DFT code projects the states on free atoms' orbitals, made orthogonal by Löwdin's method, and our own script averages over energy, so counts and shares are approximate.", "A shell's centre is the mean energy of the middle 80% of its filled states, over all its element's atoms, and its marks are the means around their 10% and 90% points. Its count includes its share of the bonds, so a formally empty shell has one too.", "Energies are from the valence-band top, and states are counted down to −12 eV, or −17 for Nb 4d, Ge 4s and Ge 4p. A shell may have gaps between its marks, so its centre is a mean and needn't be a level. Weight in a distant band can pull a mark far out, and the centre too.", "The shares of the highest filled and the lowest empty state are means over any states that are degenerate with them. Those within 0.3 eV can differ, since a flatter band nearby can outweigh that state.", "The rest of the states lies in shells that aren't named, such as most elements' outer s, or in no orbital, as between the atoms. Most metals' empty p shells aren't projected on, so their neighbours' counts and shares take in part of that weight.", "These states are calculated without spin–orbit coupling, which would split Ir 5d.", "The remaining notes are on the crystal's structure and ground state.", "r²SCAN puts the magnetic metals Cr, Fe and Co too low in energy beside many of their compounds, so one that has been made can seem unstable, most of all where that element is among its competing phases.", "In an intermetallic compound, boride, carbide or silicide of a transition metal, the gap in r²SCAN can be too wide as well as too narrow."], "values": {"filled_shells": {"Nb 4d": {"electrons_per_atom": 4.1, "centre_eV": -2.28, "lower_mark_eV": -5.6, "upper_mark_eV": -0.5}, "Co 3d": {"electrons_per_atom": 7.9, "centre_eV": -1.72, "lower_mark_eV": -3.1, "upper_mark_eV": -0.6}, "Ir 5d": {"electrons_per_atom": 7.9, "centre_eV": -3.23, "lower_mark_eV": -4.9, "upper_mark_eV": -1.4}, "Ge 4s": {"electrons_per_atom": 1.3, "centre_eV": -8.95, "lower_mark_eV": -9.9, "upper_mark_eV": -4.7}, "Ge 4p": {"electrons_per_atom": 3.0, "centre_eV": -3.01, "lower_mark_eV": -5.2, "upper_mark_eV": -0.5}}, "shares_within_0.3_eV_of_the_valence_band_top_percent": {"Nb 4d": 33, "Co 3d": 26, "Ge 4p": 23, "Ir 5d": 12, "the rest": 5}, "shares_within_0.3_eV_of_the_conduction_band_bottom_percent": {"Nb 4d": 72, "Co 3d": 15, "Ge 4p": 8, "Ir 5d": 4, "the rest": 2}, "shares_of_the_highest_filled_state_percent": {"Nb 4d": 37, "Co 3d": 36, "Ge 4p": 11, "Ir 5d": 11, "the rest": 5}, "shares_of_the_lowest_empty_state_percent": {"Nb 4d": 98, "the rest": 1}}, "structure": {"cell": {"a": 7.162, "b": 4.121, "c": 13.682, "beta": 99.77}, "sites": [["Nb", "1a", 0, 0, 0], ["Nb", "1a", 0.2385, 0, 0.7494], ["Nb", "1a", 0.4879, 0, 0.5029], ["Nb", "1a", 0.7459, 0, 0.2416], ["Nb", "1b", 0.0101, 0.5, 0.5055], ["Nb", "1b", 0.2452, 0.5, 0.2411], ["Nb", "1b", 0.5031, 0.5, 0.006], ["Nb", "1b", 0.7644, 0.5, 0.7583], ["Co", "1a", 0.1858, 0, 0.5659], ["Co", "1a", 0.6882, 0, 0.0615], ["Co", "1a", 0.941, 0, 0.8171], ["Co", "1b", 0.186, 0.5, 0.0602], ["Ir", "1a", 0.4336, 0, 0.3097], ["Ir", "1b", 0.438, 0.5, 0.8157], ["Ir", "1b", 0.6881, 0.5, 0.5671], ["Ir", "1b", 0.9363, 0.5, 0.311], ["Ge", "1a", 0.1238, 0, 0.381], ["Ge", "1a", 0.3706, 0, 0.1174], ["Ge", "1a", 0.6351, 0, 0.8803], ["Ge", "1a", 0.8825, 0, 0.631], ["Ge", "1b", 0.1213, 0.5, 0.8796], ["Ge", "1b", 0.367, 0.5, 0.6265], ["Ge", "1b", 0.6244, 0.5, 0.377], ["Ge", "1b", 0.8737, 0.5, 0.1178]], "relaxed_in": "r²SCAN", "starting_structure": "a calculated one from the Open Quantum Materials Database"}, "ground_state": {"method": "r²SCAN", "program": "our DFT code", "energy_above_hull_meV_per_atom": 28, "magnetic_order": "none"}, "run_times": {"this_property": ["Our DFT code, r²SCAN single point with density of states (24 atoms, 84 k-points, 560-point k-mesh for the density of states): 3.6 min on 16 vCPUs (AMD EPYC)."]}}